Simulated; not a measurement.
{"material": "amorphous Ti₀.₉Ta₀.₁O₂.₀₅ on monolayer MoSe₂", "family": "amorphous insulators on monolayer channels", "design": {"channel": "MoSe2", "host": "Ti", "guest": "Ta", "share": 0.1, "nitrogen": 0}, "what": "one periodic stack of amorphous Ti₀.₉Ta₀.₁O₂.₀₅ and monolayer MoSe₂, with two interfaces", "formula": "Mo12Ta4Ti36H8O86Se24", "method": "A stack is periodic, with one perfect trigonal prismatic sheet of 12 formula units between the two faces of a film of the insulator. The film was melted and quenched alone by the learned potential PET-MAD, with every mass set to 25 u, and four hydrogens on each face, which extra anions balance (two H₂O in an oxide). Restraints kept it within 21 Å, the anions apart, and each hydrogen on an anion near its face. That potential, with D3's dispersion, laid the sheet on the film and set the stack's height. Then r²SCAN+rVV10 relaxed its atoms for up to about eight steps at Γ, and r²SCAN at one other k-point lined up the sheet and the film's middle by the potentials at their atoms. The insulator's edges are medians over 6 cells of the glass alone, which PET-MAD quenched and r²SCAN relaxed. They are from PBE0 with 1/ε∞ of exact exchange, in one snapshot of PET-MAD's zero-point and 300 K vibrations. The sheet is cut from the 2H crystal, as r²SCAN+rVV10 relaxes that. Its edges are the free sheet's in HSE06, each moved as spin–orbit coupling moves r²SCAN's. The code is our DFT code, but for the crystal, the spin–orbit shifts and the glass's ε∞, which are VASP's.", "check_against_measurements": {"summary": "This method failed its check, against 20 barriers for holes by photoemission on MoS₂ and WS₂ of one or more layers. A change of insulator was 1.31 eV off (root mean square), where 0.5 was allowed and predicting no change gives 1.28. The values were 1.0 eV off, and the worst, one each of TiO₂ and ZnO, 2.5 eV. Three changes of channel on silica were 0.95 eV off, against 0.57. Six conduction edges by internal photoemission were from 0.4 eV too low to 1.4 eV too high. These figures are from before hydrogen was tethered to the anions in the melt. The channel's gap, which the barrier for electrons subtracts, is unchecked, as are the density, the permittivity and the bonds.", "properties": {}}, "caveats": ["The barriers rest on the dipoles of the film's faces, which the potential and the assumed amount of hydrogen set, and the standard errors leave that out. The potential feels no long-range field, and nothing keeps a film unpolarised. So a stack's barriers are for the film's middle, between faces whose own can differ by 2 eV. An insulator that is grown on a sheet may meet it quite differently, and its screening of the sheet's gap isn't included.", "A stack has a gap if r²SCAN gives it over 0.3 eV at its one k-point. The others are averaged in, and the mean is unsound if they are the majority.", "By our own rule, a cell is partly crystallised if its cations' strongest Bragg peak is over half a perfect crystal's. Glassy ones have 0.15 to 0.4 of it, and some lie between.", "The hybrid's gaps of these glasses can miss those of real films by about 2 eV either way. Silica's is 9.9 eV against a measured 8.9 (Afanas'ev and Stesmans, 2000).", "The quick quench leaves defects in some films, such as molecules of water, or silicon with under four anions."], "this_stack": {"electron_barrier_ev": -0.062, "hole_barrier_ev": 2.916, "r2scan_gap_at_one_k_point_ev": 1.238}, "mean_of_all_stacks": {"electron_barrier_ev": 0.052, "hole_barrier_ev": 2.803, "percent_with_a_gap": 100.0}, "partly_crystallised": false, "strongest_bragg_peak_of_the_cations": 0.197, "closest_pair_across_without_hydrogen": {"atoms": "Se–O", "angstrom": 2.95}, "hydrogens_on_no_anion": 0, "oxygens_with_two_or_more_hydrogens": 2, "quench_ps": 14.1, "structure_from_learned_potential": {"lattice_angstrom": [[11.46, 0.0, 0.0], [-5.73, 9.924, 0.0], [0.0, 0.0, 24.079]], "sites_fractional": [["Mo", 0.1779, 0.6881, 0.0795], ["Se", 0.8455, 0.3535, 0.0098], ["Se", 0.8444, 0.3539, 0.1471], ["Mo", 0.3442, 0.0204, 0.0787], ["Se", 0.0123, 0.6867, 0.0095], ["Se", 0.01, 0.6873, 0.1474], ["Mo", 0.1777, 0.187, 0.0787], ["Se", 0.8447, 0.8538, 0.0086], ["Se", 0.8452, 0.8547, 0.1448], ["Mo", 0.3449, 0.5208, 0.0799], ["Se", 0.013, 0.1889, 0.0094], ["Se", 0.0099, 0.1857, 0.1474], ["Mo", 0.5112, 0.855, 0.0782], ["Se", 0.1802, 0.5222, 0.0118], ["Se", 0.177, 0.5207, 0.1483], ["Mo", 0.5114, 0.354, 0.0788], ["Se", 0.1781, 0.021, 0.0099], ["Se", 0.1765, 0.0194, 0.1471], ["Mo", 0.6784, 0.687, 0.0776], ["Se", 0.3446, 0.3553, 0.0108], ["Se", 0.3445, 0.3531, 0.148], ["Mo", 0.8448, 0.0212, 0.0772], ["Se", 0.5096, 0.686, 0.0101], ["Se", 0.5134, 0.6903, 0.1465], ["Mo", 0.678, 0.1874, 0.0783], ["Se", 0.3438, 0.8537, 0.0098], ["Se", 0.3453, 0.8552, 0.1476], ["Mo", 0.8455, 0.5205, 0.0782], ["Se", 0.5105, 0.1873, 0.0098], ["Se", 0.5117, 0.1873, 0.1473], ["Mo", 0.0116, 0.8531, 0.0777], ["Se", 0.6774, 0.5194, 0.0093], ["Se", 0.6794, 0.5215, 0.1467], ["Mo", 0.0115, 0.3539, 0.079], ["Se", 0.677, 0.0207, 0.009], ["Se", 0.6789, 0.0212, 0.1467], ["Ti", 0.5328, 0.892, 0.4665], ["O", 0.147, 0.6557, 0.4012], ["O", 0.8891, 0.9312, 0.494], ["O", 0.8905, 0.7621, 0.4326], ["O", 0.284, 0.6076, 0.7026], ["O", 0.8009, 0.046, 0.5694], ["O", 0.0705, 0.6772, 0.721], ["Ta", 0.1952, 0.6279, 0.4708], ["Ti", 0.2679, 0.7594, 0.7419], ["O", 0.2079, 0.4246, 0.786], ["Ti", 0.3236, 0.6306, 0.6269], ["Ti", 0.433, 0.4089, 0.6009], ["Ti", 0.4968, 0.1383, 0.5393], ["O", 0.2724, 0.5215, 0.4517], ["O", 0.7665, 0.3114, 0.622], ["O", 0.6336, 0.5504, 0.6097], ["O", 0.3438, 0.9994, 0.5889], ["O", 0.7351, 0.9885, 0.4455], ["O", 0.4871, 0.8924, 0.3937], ["Ti", 0.9042, 0.3911, 0.5586], ["Ti", 0.1416, 0.9534, 0.768], ["O", 0.8431, 0.5573, 0.6779], ["O", 0.1456, 0.8901, 0.3997], ["O", 0.1148, 0.0596, 0.4436], ["Ti", 0.0457, 0.3733, 0.8275], ["O", 0.8643, 0.2251, 0.8089], ["O", 0.6634, 0.0061, 0.7997], ["O", 0.3769, 0.7601, 0.7959], ["Ti", 0.87, 0.0638, 0.8188], ["O", 0.3658, 0.7668, 0.493], ["O", 0.7827, 0.1451, 0.3441], ["O", 0.1356, 0.7791, 0.4968], ["Ti", 0.1165, 0.2807, 0.6189], ["O", 0.0604, 0.205, 0.8321], ["O", 0.8057, 0.3453, 0.7388], ["O", 0.022, 0.0727, 0.6334], ["O", 0.1614, 0.941, 0.3029], ["O", 0.965, 0.1925, 0.43], ["Ti", 0.1918, 0.8357, 0.5685], ["Ti", 0.7616, 0.1302, 0.6262], ["O", 0.2665, 0.2595, 0.5826], ["O", 0.5563, 0.2009, 0.3938], ["O", 0.5545, 0.2041, 0.7927], ["Ti", 0.4511, 0.2511, 0.4329], ["O", 0.9741, 0.6491, 0.3216], ["O", 0.4558, 0.523, 0.5392], ["Ti", 0.8256, 0.7444, 0.7859], ["Ti", 0.9078, 0.9684, 0.6893], ["O", 0.2463, 0.7185, 0.593], ["Ti", 0.9008, 0.518, 0.7549], ["O", 0.2496, 0.1316, 0.785], ["O", 0.8415, 0.7792, 0.7108], ["O", 0.0994, 0.9644, 0.5426], ["O", 0.5957, 0.2941, 0.4963], ["Ta", 0.5597, 0.8106, 0.8134], ["O", 0.2733, 0.1951, 0.9021], ["O", 0.8117, 0.8293, 0.6051], ["O", 0.9547, 0.2842, 0.6114], ["Ti", 0.1412, 0.7688, 0.3448], ["O", 0.7058, 0.6058, 0.34], ["O", 0.5452, 0.4394, 0.4369], ["O", 0.2163, 0.4613, 0.5997], ["O", 0.8025, 0.4834, 0.5527], ["O", 0.8476, 0.0253, 0.8919], ["O", 0.5085, 0.7217, 0.6133], ["O", 0.5861, 0.3687, 0.701], ["O", 0.3079, 0.3137, 0.4664], ["O", 0.7931, 0.0295, 0.6804], ["O", 0.324, 0.1922, 0.3726], ["Ti", 0.4516, 0.2459, 0.7469], ["O", 0.0887, 0.922, 0.6952], ["O", 0.0172, 0.5075, 0.8044], ["O", 0.5549, 0.7909, 0.8854], ["O", 0.8298, 0.2582, 0.5099], ["O", 0.2857, 0.7888, 0.3053], ["O", 0.5344, 0.0552, 0.2933], ["O", 0.3737, 0.3585, 0.7597], ["O", 0.7362, 0.3731, 0.3137], ["O", 0.3836, 0.1166, 0.6949], ["Ti", 0.8092, 0.5334, 0.3519], ["O", 0.4088, 0.4807, 0.6643], ["O", 0.8174, 0.8353, 0.2655], ["Ti", 0.7113, 0.481, 0.4855], ["Ti", 0.654, 0.1966, 0.3363], ["Ti", 0.4557, 0.0301, 0.6569], ["O", 0.7566, 0.8529, 0.8068], ["Ti", 0.1582, 0.0545, 0.3657], ["Ta", 0.7351, 0.7897, 0.451], ["Ti", 0.9823, 0.7398, 0.6746], ["O", 0.146, 0.2815, 0.6942], ["O", 0.0654, 0.4103, 0.9009], ["Ti", 0.2062, 0.1693, 0.5082], ["O", 0.5218, 0.6445, 0.7705], ["Ti", 0.4666, 0.8813, 0.3196], ["O", 0.0438, 0.1704, 0.5339], ["Ti", 0.1716, 0.2424, 0.7668], ["O", 0.7708, 0.8645, 0.3723], ["O", 0.6233, 0.1065, 0.6978], ["O", 0.7972, 0.5729, 0.7924], ["O", 0.9931, 0.841, 0.8107], ["O", 0.0308, 0.7509, 0.6052], ["Ti", 0.6821, 0.7467, 0.3134], ["Ti", 0.9436, 0.975, 0.5682], ["O", 0.8114, 0.4932, 0.427], ["Ti", 0.6872, 0.175, 0.767], ["Ti", 0.8722, 0.1262, 0.4945], ["Ti", 0.4259, 0.5095, 0.4637], ["Ti", 0.373, 0.5158, 0.7371], ["O", 0.055, 0.5094, 0.5198], ["Ta", 0.69, 0.4245, 0.6352], ["O", 0.5552, 0.7971, 0.2956], ["O", 0.5367, 0.0367, 0.4936], ["Ti", 0.8699, 0.0709, 0.3768], ["O", 0.709, 0.6441, 0.5043], ["O", 0.2511, 0.89, 0.7793], ["O", 0.0169, 0.0756, 0.3405], ["O", 0.5855, 0.0796, 0.5974], ["O", 0.987, 0.0527, 0.7548], ["Ti", 0.0469, 0.8767, 0.4664], ["Ti", 0.635, 0.7075, 0.5739], ["O", 0.549, 0.6712, 0.426], ["O", 0.3512, 0.1249, 0.4943], ["O", 0.6244, 0.8074, 0.5143], ["O", 0.5387, 0.5728, 0.2657], ["O", 0.515, 0.2953, 0.5966], ["O", 0.3748, 0.8627, 0.6856], ["H", 0.9063, 0.9029, 0.278], ["H", 0.5637, 0.506, 0.2573], ["H", 0.5002, 0.5887, 0.2327], ["H", 0.2237, 0.9755, 0.2723], ["H", 0.1913, 0.1946, 0.8923], ["H", 0.763, 0.9446, 0.9012], ["H", 0.058, 0.487, 0.9121], ["H", 0.2971, 0.1675, 0.8681]]}, "structure_after_r2scan": {"lattice_angstrom": [[11.46, 0.0, 0.0], [-5.73, 9.924, 0.0], [0.0, 0.0, 24.079]], "sites_fractional": [["Mo", 0.2324, 0.7299, 0.0841], ["Se", 0.8985, 0.3961, 0.0148], ["Se", 0.8989, 0.3957, 0.1529], ["Mo", 0.3992, 0.0631, 0.0838], ["Se", 0.0655, 0.7286, 0.0147], ["Se", 0.0654, 0.7297, 0.153], ["Mo", 0.2314, 0.229, 0.0834], ["Se", 0.8992, 0.896, 0.0139], ["Se", 0.901, 0.8988, 0.1511], ["Mo", 0.3989, 0.5632, 0.084], ["Se", 0.066, 0.2301, 0.0139], ["Se", 0.0645, 0.2289, 0.1524], ["Mo", 0.5656, 0.8965, 0.0839], ["Se", 0.233, 0.564, 0.015], ["Se", 0.2318, 0.5628, 0.1531], ["Mo", 0.5657, 0.3964, 0.0838], ["Se", 0.2325, 0.0626, 0.0146], ["Se", 0.2316, 0.0622, 0.1526], ["Mo", 0.7328, 0.73, 0.0838], ["Se", 0.3992, 0.397, 0.015], ["Se", 0.398, 0.395, 0.1524], ["Mo", 0.8991, 0.0637, 0.0826], ["Se", 0.5657, 0.7295, 0.015], ["Se", 0.5661, 0.7302, 0.1525], ["Mo", 0.7318, 0.2295, 0.0838], ["Se", 0.3989, 0.8961, 0.0147], ["Se", 0.3994, 0.8969, 0.153], ["Mo", 0.8987, 0.5627, 0.0841], ["Se", 0.5652, 0.2298, 0.0146], ["Se", 0.5656, 0.2298, 0.1529], ["Mo", 0.066, 0.8959, 0.0832], ["Se", 0.7324, 0.563, 0.0149], ["Se", 0.7322, 0.5633, 0.1532], ["Mo", 0.0656, 0.3961, 0.0836], ["Se", 0.7309, 0.0631, 0.0144], ["Se", 0.7332, 0.0632, 0.1526], ["Ti", 0.5143, 0.8782, 0.464], ["O", 0.1314, 0.6452, 0.3996], ["O", 0.8678, 0.9264, 0.4928], ["O", 0.8811, 0.7555, 0.4327], ["O", 0.2743, 0.5986, 0.6991], ["O", 0.7836, 0.0337, 0.5698], ["O", 0.0593, 0.6586, 0.7191], ["Ta", 0.1794, 0.6146, 0.4685], ["Ti", 0.2552, 0.7482, 0.7407], ["O", 0.1939, 0.4148, 0.7816], ["Ti", 0.306, 0.6169, 0.6235], ["Ti", 0.4187, 0.396, 0.5985], ["Ti", 0.4813, 0.1264, 0.5383], ["O", 0.2563, 0.5078, 0.4483], ["O", 0.754, 0.3016, 0.6208], ["O", 0.6194, 0.5388, 0.6073], ["O", 0.3292, 0.9888, 0.5881], ["O", 0.7135, 0.9753, 0.4427], ["O", 0.4644, 0.8787, 0.392], ["Ti", 0.8882, 0.3764, 0.5566], ["Ti", 0.1301, 0.9434, 0.7692], ["O", 0.8323, 0.5469, 0.6758], ["O", 0.1404, 0.883, 0.3972], ["O", 0.0977, 0.0467, 0.4407], ["Ti", 0.0378, 0.3645, 0.8269], ["O", 0.8528, 0.216, 0.8086], ["O", 0.6495, 0.9966, 0.7978], ["O", 0.3648, 0.7446, 0.7934], ["Ti", 0.8595, 0.0549, 0.8167], ["O", 0.3514, 0.7484, 0.4921], ["O", 0.7696, 0.1361, 0.3423], ["O", 0.1273, 0.7688, 0.4953], ["Ti", 0.1019, 0.2659, 0.6155], ["O", 0.0482, 0.1948, 0.8285], ["O", 0.798, 0.3321, 0.7351], ["O", 0.0073, 0.0558, 0.6319], ["O", 0.1282, 0.9207, 0.3005], ["O", 0.947, 0.1774, 0.4303], ["Ti", 0.1773, 0.8264, 0.5674], ["Ti", 0.7471, 0.1206, 0.6256], ["O", 0.2521, 0.2461, 0.5796], ["O", 0.5421, 0.1867, 0.3939], ["O", 0.5475, 0.1984, 0.7918], ["Ti", 0.4344, 0.237, 0.4311], ["O", 0.9556, 0.6346, 0.3203], ["O", 0.4412, 0.509, 0.5358], ["Ti", 0.8108, 0.7312, 0.7833], ["Ti", 0.8939, 0.9577, 0.6886], ["O", 0.2283, 0.7066, 0.5919], ["Ti", 0.8896, 0.5041, 0.7534], ["O", 0.2393, 0.1228, 0.7851], ["O", 0.8332, 0.768, 0.7081], ["O", 0.0834, 0.9513, 0.539], ["O", 0.5791, 0.2813, 0.495], ["Ta", 0.5502, 0.8007, 0.8097], ["O", 0.2771, 0.2418, 0.9024], ["O", 0.7929, 0.8154, 0.6015], ["O", 0.9404, 0.2724, 0.61], ["Ti", 0.1239, 0.7562, 0.3419], ["O", 0.6897, 0.5938, 0.3429], ["O", 0.5294, 0.4258, 0.4349], ["O", 0.2031, 0.4473, 0.5964], ["O", 0.786, 0.4693, 0.551], ["O", 0.8328, 0.0117, 0.8886], ["O", 0.4906, 0.7065, 0.6106], ["O", 0.5753, 0.3592, 0.6997], ["O", 0.2909, 0.3013, 0.4637], ["O", 0.7818, 0.0217, 0.6809], ["O", 0.31, 0.1797, 0.3702], ["Ti", 0.4418, 0.2382, 0.7465], ["O", 0.0837, 0.9082, 0.6964], ["O", 0.0016, 0.495, 0.8055], ["O", 0.5502, 0.7767, 0.881], ["O", 0.8098, 0.2416, 0.5095], ["O", 0.267, 0.7766, 0.3023], ["O", 0.5178, 0.0447, 0.2928], ["O", 0.3622, 0.3496, 0.7578], ["O", 0.7158, 0.36, 0.3123], ["O", 0.3694, 0.1091, 0.6944], ["Ti", 0.7918, 0.5189, 0.3508], ["O", 0.3947, 0.4655, 0.662], ["O", 0.7888, 0.8051, 0.2632], ["Ti", 0.6945, 0.4684, 0.4837], ["Ti", 0.6382, 0.1845, 0.3351], ["Ti", 0.4425, 0.0236, 0.6566], ["O", 0.7476, 0.8484, 0.7994], ["Ti", 0.1431, 0.0439, 0.3628], ["Ta", 0.7213, 0.7793, 0.4489], ["Ti", 0.974, 0.7291, 0.6744], ["O", 0.1355, 0.2672, 0.6906], ["O", 0.0844, 0.4032, 0.8986], ["Ti", 0.1892, 0.1573, 0.5058], ["O", 0.5155, 0.6359, 0.7657], ["Ti", 0.4479, 0.8701, 0.3175], ["O", 0.0278, 0.1567, 0.5339], ["Ti", 0.1609, 0.2327, 0.764], ["O", 0.7615, 0.8556, 0.371], ["O", 0.6095, 0.0951, 0.6965], ["O", 0.7843, 0.5605, 0.7885], ["O", 0.9771, 0.8276, 0.8091], ["O", 0.0155, 0.7444, 0.6037], ["Ti", 0.6612, 0.7306, 0.3144], ["Ti", 0.928, 0.9609, 0.5664], ["O", 0.7971, 0.481, 0.4261], ["Ti", 0.6769, 0.1655, 0.7661], ["Ti", 0.8495, 0.106, 0.4929], ["Ti", 0.4102, 0.497, 0.4603], ["Ti", 0.3627, 0.5073, 0.7344], ["O", 0.0392, 0.4957, 0.5173], ["Ta", 0.6786, 0.4158, 0.6335], ["O", 0.542, 0.7908, 0.2958], ["O", 0.5141, 0.0199, 0.4929], ["Ti", 0.8567, 0.0609, 0.3746], ["O", 0.6943, 0.6322, 0.5016], ["O", 0.2368, 0.8754, 0.7801], ["O", 0.0076, 0.0746, 0.3396], ["O", 0.5713, 0.0728, 0.5962], ["O", 0.981, 0.0432, 0.7525], ["Ti", 0.0413, 0.8663, 0.4629], ["Ti", 0.6178, 0.694, 0.571], ["O", 0.5364, 0.6599, 0.4226], ["O", 0.3342, 0.1127, 0.4923], ["O", 0.6072, 0.7941, 0.5118], ["O", 0.4999, 0.552, 0.2769], ["O", 0.5011, 0.2833, 0.5959], ["O", 0.3587, 0.8551, 0.6845], ["H", 0.8847, 0.8418, 0.2691], ["H", 0.5121, 0.4756, 0.2704], ["H", 0.4537, 0.5618, 0.2452], ["H", 0.1714, 0.9518, 0.2648], ["H", 0.202, 0.2585, 0.9016], ["H", 0.7475, 0.9336, 0.9], ["H", 0.0948, 0.4835, 0.9163], ["H", 0.2587, 0.1785, 0.8726]]}, "definitions": "The barrier for holes is the channel's valence edge less the insulator's, and that for electrons is the insulator's conduction edge less the channel's. By our own rule, the glass's valence edge passes over one filled level for every 20 anions, which in oxides usually puts it 0.2 to 0.7 eV under the highest, and with nitrogen can put it further. Its conduction edge passes over up to as many empty levels that are spread over fewer than ten atoms.", "run_times": ["r²SCAN and HSE06 on the channel in our DFT code, 2 runs (3 to 12 atoms): 10 to 58 s each on 16 vCPUs (AMD EPYC).", "melt, quench and vibrations of the glass with PET-MAD, 6 runs (107 atoms): 2,342 to 2,543 s each on 4 vCPUs (AMD EPYC).", "r²SCAN relaxation of the glass in our DFT code, 6 runs (107 atoms): 296 to 766 s each on 16 vCPUs (AMD EPYC).", "levels of the glass in our DFT code, once with HSE06 and twice with dielectric-dependent PBE0, 6 runs (107 atoms): 340 to 568 s each on 16 vCPUs (AMD EPYC, Intel Xeon).", "melt and quench of the film with PET-MAD, 16 runs (134 atoms): 2,154 to 2,543 s each on 4 vCPUs (AMD EPYC, Intel Xeon).", "relaxation of the sheet on the film with PET-MAD and D3, 16 runs (170 atoms): 380 to 1,174 s each on 4 vCPUs (AMD EPYC, Intel Xeon).", "r²SCAN+rVV10 relaxation of the stack in our DFT code, 16 runs (170 atoms): 89 to 233 s each on 16 vCPUs (AMD EPYC, Intel Xeon)."]}